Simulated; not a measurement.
{"formula": "C28H38Cl2Cu2N2P2PtS2", "space_group": "P-1", "property": "electric field gradients and quadrupole couplings", "method": {"name": "r²SCAN+rVV10", "program": "dft", "known_error": "In our tests on 74 crystals, 83 quadrupole couplings of various elements lay typically 10% from the measured ones, and within 25% four times in five, though small ones can be far off."}, "notes": ["The gradients are for atoms at rest. Vzz is the tensor's principal value of largest size. A coupling is the size of eQVzz/h, for the isotope's tabulated quadrupole moment Q (Stone, IAEA, INDC(NDS)-0833, 2021). A site's number counts its element's sites in the structure's order.", "Spin–orbit coupling is left out, which can move the gradients at and beside Pt. In our tests it moved some heavy elements' by next to nothing, and Bi's in Bi₂Se₃ by over half.", "Our tests had no ²H, and no ¹⁴N in a molecule. Where water or a CH₃, NH₃ or NH₄ group turns, a measured coupling is an average, and can be far smaller.", "The remaining notes are on the crystal's structure and ground state.", "r²SCAN binds monovalent Cu in halides too weakly against divalent Cu and the metal, by 0.3 to 0.5 eV for each Cu atom in our tests against measurement. So it makes the real CuCl, CuBr and CuI unstable, and halides with less Cu too stable.", "r²SCAN+rVV10 puts Cu's and Ag's filled d levels too high, so such a compound's gap is typically 0.6 to 1.1 eV too narrow, and can close."], "caution": "Some of these results are doubtful; see the notes after them.", "structure": {"cell": {"a": 9.071, "b": 9.464, "c": 9.82, "alpha": 102.41, "beta": 95.78, "gamma": 89.68}, "sites": [["N", "2i", 0.0304, 0.7204, 0.5352], ["H", "2i", 0.0287, 0.3588, 0.929], ["H", "2i", 0.0316, 0.6067, 0.8124], ["H", "2i", 0.0841, 0.6521, 0.2339], ["H", "2i", 0.1173, 0.1603, 0.6348], ["H", "2i", 0.1526, -0.0129, 0.6735], ["H", "2i", 0.1677, 0.0701, 0.3632], ["H", "2i", 0.1649, 0.6802, 0.0841], ["H", "2i", 0.1429, 0.486, 0.7016], ["H", "2i", 0.1771, 0.8959, 0.4065], ["H", "2i", 0.2179, 0.6561, 0.8014], ["H", "2i", 0.2296, 0.1438, 0.7916], ["H", "2i", 0.2228, 0.3694, 0.3982], ["H", "2i", 0.2842, 0.9355, 0.2765], ["H", "2i", 0.3403, 0.5923, 0.5383], ["H", "2i", 0.3327, 0.84, 0.6064], ["H", "2i", 0.4116, 0.4417, 0.036], ["H", "2i", 0.475, 0.329, 0.8249], ["H", "2i", 0.4877, 0.7568, 0.6836], ["H", "2i", 0.4935, 0.9442, 0.6824], ["Pt", "1a", 0, 0, 0], ["Cu", "2i", 0.3603, 0.0888, 0.0412], ["C", "2i", 0.0656, 0.6959, 0.1394], ["C", "2i", 0.0692, 0.6671, 0.6277], ["C", "2i", 0.1188, 0.5996, 0.7424], ["C", "2i", 0.1335, 0.1006, 0.7185], ["C", "2i", 0.1556, 0.1489, 0.0833], ["C", "2i", 0.1792, 0.9545, 0.3223], ["C", "2i", 0.2438, 0.2547, 0.1281], ["C", "2i", 0.2874, 0.436, 0.3486], ["C", "2i", 0.307, 0.3899, 0.2062], ["C", "2i", 0.3542, 0.5625, 0.4278], ["C", "2i", 0.3956, 0.4761, 0.1459], ["C", "2i", 0.4416, 0.648, 0.367], ["C", "2i", 0.4532, 0.8381, 0.6241], ["C", "2i", 0.4607, 0.6034, 0.2243], ["P", "2i", 0.0299, 0.888, 0.188], ["S", "2i", 0.4674, 0.1924, 0.54], ["Cl", "2i", 0.3998, 0.8472, 0.9771]], "relaxed_in": "r²SCAN+rVV10", "starting_structure": "a measured one from the Crystallography Open Database"}, "values": {"sites": {"N": {"Vzz_1e21_V_per_m2": -7.77, "asymmetry": 0.02, "isotope": "14N", "quadrupole_coupling_size_MHz": 3.84, "highest_NQR_line_MHz": 2.9}, "H1": {"Vzz_1e21_V_per_m2": 2.82, "asymmetry": 0.0, "isotope": "2H", "quadrupole_coupling_size_MHz": 0.195, "highest_NQR_line_MHz": 0.146}, "H2": {"Vzz_1e21_V_per_m2": 2.75, "asymmetry": 0.04, "isotope": "2H", "quadrupole_coupling_size_MHz": 0.19, "highest_NQR_line_MHz": 0.145}, "H3": {"Vzz_1e21_V_per_m2": 2.76, "asymmetry": 0.01, "isotope": "2H", "quadrupole_coupling_size_MHz": 0.191, "highest_NQR_line_MHz": 0.144}, "H4": {"Vzz_1e21_V_per_m2": 2.73, "asymmetry": 0.0, "isotope": "2H", "quadrupole_coupling_size_MHz": 0.188, "highest_NQR_line_MHz": 0.141}, "H5": {"Vzz_1e21_V_per_m2": 2.85, "asymmetry": 0.01, "isotope": "2H", "quadrupole_coupling_size_MHz": 0.197, "highest_NQR_line_MHz": 0.148}, "H6": {"Vzz_1e21_V_per_m2": 2.81, "asymmetry": 0.01, "isotope": "2H", "quadrupole_coupling_size_MHz": 0.194, "highest_NQR_line_MHz": 0.146}, "H7": {"Vzz_1e21_V_per_m2": 2.8, "asymmetry": 0.01, "isotope": "2H", "quadrupole_coupling_size_MHz": 0.193, "highest_NQR_line_MHz": 0.145}, "H8": {"Vzz_1e21_V_per_m2": 2.75, "asymmetry": 0.04, "isotope": "2H", "quadrupole_coupling_size_MHz": 0.19, "highest_NQR_line_MHz": 0.145}, "H9": {"Vzz_1e21_V_per_m2": 2.79, "asymmetry": 0.01, "isotope": "2H", "quadrupole_coupling_size_MHz": 0.193, "highest_NQR_line_MHz": 0.145}, "H10": {"Vzz_1e21_V_per_m2": 2.63, "asymmetry": 0.05, "isotope": "2H", "quadrupole_coupling_size_MHz": 0.182, "highest_NQR_line_MHz": 0.139}, "H11": {"Vzz_1e21_V_per_m2": 2.82, "asymmetry": 0.0, "isotope": "2H", "quadrupole_coupling_size_MHz": 0.195, "highest_NQR_line_MHz": 0.146}, "H12": {"Vzz_1e21_V_per_m2": 2.85, "asymmetry": 0.07, "isotope": "2H", "quadrupole_coupling_size_MHz": 0.197, "highest_NQR_line_MHz": 0.151}, "H13": {"Vzz_1e21_V_per_m2": 2.82, "asymmetry": 0.01, "isotope": "2H", "quadrupole_coupling_size_MHz": 0.195, "highest_NQR_line_MHz": 0.147}, "H14": {"Vzz_1e21_V_per_m2": 2.96, "asymmetry": 0.08, "isotope": "2H", "quadrupole_coupling_size_MHz": 0.204, "highest_NQR_line_MHz": 0.158}, "H15": {"Vzz_1e21_V_per_m2": 2.81, "asymmetry": 0.02, "isotope": "2H", "quadrupole_coupling_size_MHz": 0.194, "highest_NQR_line_MHz": 0.147}, "H16": {"Vzz_1e21_V_per_m2": 2.93, "asymmetry": 0.07, "isotope": "2H", "quadrupole_coupling_size_MHz": 0.202, "highest_NQR_line_MHz": 0.155}, "H17": {"Vzz_1e21_V_per_m2": 2.85, "asymmetry": 0.09, "isotope": "2H", "quadrupole_coupling_size_MHz": 0.197, "highest_NQR_line_MHz": 0.152}, "H18": {"Vzz_1e21_V_per_m2": 2.77, "asymmetry": 0.01, "isotope": "2H", "quadrupole_coupling_size_MHz": 0.192, "highest_NQR_line_MHz": 0.144}, "H19": {"Vzz_1e21_V_per_m2": 2.81, "asymmetry": 0.04, "isotope": "2H", "quadrupole_coupling_size_MHz": 0.194, "highest_NQR_line_MHz": 0.148}, "Pt": {"Vzz_1e21_V_per_m2": null}, "Cu": {"Vzz_1e21_V_per_m2": -6.21, "asymmetry": 0.93, "Vzz_axis": "at 12° to its shortest bond (to C)", "isotope": "63Cu", "quadrupole_coupling_size_MHz": 33.0, "highest_NQR_line_MHz": 18.8}, "C1": {"Vzz_1e21_V_per_m2": 0.69, "asymmetry": 0.27}, "C2": {"Vzz_1e21_V_per_m2": -3.97, "asymmetry": 0.04}, "C3": {"Vzz_1e21_V_per_m2": 2.05, "asymmetry": 0.15}, "C4": {"Vzz_1e21_V_per_m2": 0.77, "asymmetry": 0.54}, "C5": {"Vzz_1e21_V_per_m2": -4.17, "asymmetry": 0.1}, "C6": {"Vzz_1e21_V_per_m2": 0.78, "asymmetry": 0.18}, "C7": {"Vzz_1e21_V_per_m2": -2.14, "asymmetry": 0.43}, "C8": {"Vzz_1e21_V_per_m2": 2.81, "asymmetry": 0.13}, "C9": {"Vzz_1e21_V_per_m2": -1.84, "asymmetry": 1.0}, "C10": {"Vzz_1e21_V_per_m2": 2.35, "asymmetry": 0.2}, "C11": {"Vzz_1e21_V_per_m2": 2.69, "asymmetry": 0.19}, "C12": {"Vzz_1e21_V_per_m2": -2.49, "asymmetry": 0.49}, "C13": {"Vzz_1e21_V_per_m2": 2.68, "asymmetry": 0.1}, "C14": {"Vzz_1e21_V_per_m2": 2.33, "asymmetry": 0.22}, "P": {"Vzz_1e21_V_per_m2": -5.62, "asymmetry": 0.08}, "S": {"Vzz_1e21_V_per_m2": -23.0, "asymmetry": 0.78, "isotope": "33S", "quadrupole_coupling_size_MHz": 38.5, "highest_NQR_line_MHz": 21.1}, "Cl": {"Vzz_1e21_V_per_m2": -6.88, "asymmetry": 0.15, "isotope": "35Cl", "quadrupole_coupling_size_MHz": 13.6, "highest_NQR_line_MHz": 6.82}}}, "ground_state": {"method": "r²SCAN+rVV10", "program": "dft", "energy_above_hull_meV_per_atom": 208, "magnetic_order": "none"}, "notes_on_the_results": {"notes": ["In 10²¹ V/m², Vzz comes out as +56.2 (asymmetry 0.43) at Pt. That isn't given as a value, since it's what is left of large parts that cancel, on which our codes have disagreed.", "By Löwdin's projections, Cu's d orbitals hold 9.70 electrons, and dxy + dx²−y² − (dxz + dyz)/2 − dz² is +0.12, with z along the axis of Vzz. These counts move charge from anions to cations, so they compare only between sites with like neighbours, and to about 0.03 electron. A positive imbalance makes Vzz more positive, but uneven p orbitals, which aren't counted, often outweigh it.", "Where the asymmetry is near 1, Vzz's sign and axis say little.", "The remaining notes are on the crystal's structure and ground state.", "Its volume ends 5% smaller than in the measured structure from which it began. The calculation leaves out thermal and zero-point expansion."]}, "run_times": {"this_property": ["r²SCAN+rVV10 single point with electric field gradients (77 atoms, 48 k-points): 44 s on 16 vCPUs (AMD EPYC).", "r²SCAN+rVV10 single point (77 atoms, 48 k-points): 69 s on 16 vCPUs (AMD EPYC).", "Together these used 30 vCPU-minutes."]}}